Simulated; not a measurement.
{"formula": "Dy", "space_group": "P6_3/mmc", "property": "the elastic constants, and the bulk, shear and Young's moduli", "method": {"name": "small strains, starting from the crystal as relaxed in rev-vdW-DF2", "program": "VASP 6.6.1", "run_in": "rev-vdW-DF2", "as_run": ["VASP strained the relaxed crystal, in rev-vdW-DF2."], "in_general": "The cell is strained slightly along each independent direction, its atoms are relaxed, and the elastic constants are read from the stresses, in the ground state's own method and magnetic order. The moduli are Hill's means for a dense polycrystal at 0 K. They say how a perfect crystal gives at first, and nothing of when it yields or breaks. Our DFT code, VASP or ABINIT gives the forces and stresses, and our own scripts fit the constants to them. Outside our DFT code they also relax the atoms, and they correct VASP's stress for its cutoff.", "caveats": ["Our PAW files hold the 4f electrons of Dy in the core, as those of a trivalent ion, so its 4f moments and levels are left out unless a method treats that shell by name."]}, "notes": ["VASP strained the relaxed crystal, in rev-vdW-DF2."], "values": {"bulk_modulus_in_GPa": 42, "shear_modulus_in_GPa": 25, "Young's_modulus_in_GPa": 64}, "structure": {"cell": {"a": 3.56, "c": 5.561}, "sites": [["Dy", "2c", "1/3", "2/3", 0.25]], "relaxed_in": "rev-vdW-DF2", "starting_structure": "a measured one from the Crystallography Open Database"}, "notes_on_the_results": {"notes": ["Elastic constants in GPa (atoms relaxed under strains of about 2%, x along a and y in the plane of a and b): C₁₁ = 73.4, C₁₂ = 22.0, C₁₃ = 26.3, C₃₃ = 88.6, C₄₄ = 24.2.", "A polycrystal, by Hill's mean: bulk modulus 42.5 GPa, shear modulus 25.5 GPa, Young's modulus 63.7 GPa, Poisson's ratio 0.25."]}, "run_times": {"this_calculation": ["The learned potential PET-OMat, finite-difference Hessian to precondition DFT's relaxation, 4 runs (2 atoms): 1 to 10 s each on 4 vCPUs (AMD EPYC), summing to 22 s.", "VASP, rev-vdW-DF2 relaxation in a fixed cell for the elastic constants, 4 runs (2 atoms, 7,935 k-points): from 64 s (1 step) to 6.0 min (3 steps) on 16 vCPUs, summing to 13 min.", "Together these used 3.5 vCPU-hours."]}}